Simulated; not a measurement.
{"formula": "KCu4AsS4", "space_group": "P2_1", "property": "band gap", "method": {"name": "HSE06, without phonons or spin–orbit coupling, but for the values that name the coupling", "program": "dft", "known_error": "In our tests on 80 compounds of Cu or Ag, HSE06 missed the measured gap by 0.35 eV on average, and was usually too narrow."}, "notes": ["HSE06's band edges were sought on its k-mesh, at points where the ground state's bands lie at or near their edges, and where its own levels pointed to a narrower gap. So a place that symmetry doesn't fix is usually taken from those bands, and is only rough.", "Coordinates of k are in the reciprocal axes of the conventional cell."], "structure": {"cell": {"a": 6.498, "b": 6.388, "c": 9.571, "beta": 102.97}, "sites": [["K", "2a", 0.1749, 0, 0.1363], ["Cu", "2a", 0.1347, 0.4907, 0.3889], ["Cu", "2a", 0.2065, 0.143, 0.5462], ["Cu", "2a", 0.4242, 0.1156, 0.8739], ["Cu", "2a", 0.48, 0.8543, 0.514], ["As", "2a", 0.3014, 0.6392, 0.7474], ["S", "2a", 0.0375, 0.4421, 0.6017], ["S", "2a", 0.1138, 0.9059, 0.8082], ["S", "2a", 0.3438, 0.4379, 0.9481], ["S", "2a", 0.4391, 0.622, 0.341]], "relaxed_in": "r²SCAN", "starting_structure": "a measured one from the Crystallography Open Database"}, "values": {"band_gap_eV": 2.25, "gap_type": "indirect", "valence_top_at": "near k = (0.15, 0, −0.1)", "conduction_bottom_at": "zone-boundary point k = (0, 0, 0.5)", "least_direct_gap_eV": 2.29, "least_direct_gap_at": "zone-boundary point k = (0, 0, 0.5)", "band_gap_with_spin_orbit_eV": 2.22}, "ground_state": {"method": "r²SCAN", "program": "dft", "energy_above_hull_meV_per_atom": 21, "band_gap_eV": 1.43, "magnetic_order": "none"}, "notes_on_the_results": {"notes": ["The gap with spin–orbit coupling is HSE06's, less the 0.03 eV that the coupling takes from the gap in r²SCAN on this structure."]}, "run_times": {"this_property": ["HSE06 single point with band energies (20 atoms, 48 k-points, bands at 7 k-points): 45 s on 32 vCPUs (AMD EPYC).", "r²SCAN+SOC single point with band energies (20 atoms, 24 k-points, with a search for the band edges over many further k-points): 2.3 min on 16 vCPUs (Intel Xeon).", "Together these used 61 vCPU-minutes.", "Of these, the runs added for a study of the band edges with spin–orbit coupling (methods run: r²SCAN+SOC) used 37 vCPU-minutes.", "A calculation may also rest on runs that weren't added for it."]}}